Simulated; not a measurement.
{"formula": "La4PN2Te2", "space_group": "C2/m", "property": "magnetic ground state among collinear orders", "method": {"name": "r²SCAN+rVV10", "program": "dft", "known_error": "On insulators without a U in our tests, it told rightly whether a magnet has a net moment or is an antiferromagnet in 124 of 135, missed measured ordered moments by 0.4 μB on average, and gave an order to 9 of 22 that really have none. Its competing phases and elements may have used any of our builds. Put on one zero, their energies agreed within 0.13 meV per atom in nine of ten, but about one magnetic run in fifty ended in another state."}, "notes": ["The moments are spins alone, and a site's is that within a sphere whose radius is about 0.4 of its atom's shortest bond.", "The values with spin–orbit coupling rest on a further run, with no atom moved and the spins started along c. All the others leave it out.", "Where the moments lie on non-metals, the gap in r²SCAN+rVV10 can be far narrower than a hybrid functional's."], "caution": "Some of these results are doubtful; see the notes after them.", "structure": {"cell": {"a": 16.294, "b": 4.23, "c": 7.539, "beta": 111.5}, "sites": [["La", "4i", 0.2135, 0, 0.1588], ["La", "4i", 0.4604, 0, 0.2325], ["P", "2a", 0, 0, 0], ["N", "4i", 0.3238, 0, 0.0177], ["Te", "4i", 0.1278, 0, 0.5212]], "relaxed_in": "r²SCAN+rVV10", "starting_structure": "a calculated one from the Alexandria database"}, "values": {"magnetic_order": "antiferromagnetic", "kind_of_order_is_decided_in_this_method": true, "net_moment_μB_per_formula_unit": 0.0, "site_moments_μB": {"P": [0.38, -0.38], "N": [0.04, -0.04], "Te": [0.1, -0.1]}, "with_spin_orbit": {"sizes_of_spin_moments_μB": {"P": 0.37}}, "without_it_on_the_same_k_points": {"sizes_of_spin_moments_μB": {"P": 0.38}}, "list_of_orders": [{"order": "the ground state's order (spins opposed in none of the P–P pairs at 4.23 Å, none at 7.54 Å and all at 8.42 Å)", "energy_meV_per_magnetic_atom": -4.5}, {"order": "spins opposed in none of the P–P pairs at 4.23 Å, all at 7.54 Å and all at 8.42 Å", "energy_meV_per_magnetic_atom": -1.2}, {"order": "spins opposed in none of the P–P pairs at 4.23 Å, all at 7.54 Å and none at 8.42 Å", "energy_meV_per_magnetic_atom": -0.6}, {"order": "parallel spins", "energy_meV_per_magnetic_atom": 0}, {"order": "spins opposed in all of the P–P pairs at 4.23 Å, all at 7.54 Å and half at 8.42 Å", "energy_meV_per_magnetic_atom": 0.7}]}, "ground_state": {"method": "r²SCAN+rVV10", "program": "dft", "energy_above_hull_meV_per_atom": 111}, "notes_on_the_results": {"notes": ["By their coarse meshes of k-points, the list's energies can be several meV off.", "Spins are parallel out to 7.54 Å, and opposed in all of the P–P pairs at 8.42 Å and in none at 8.46 Å. The spins form alternating (100) layers, 7.6 Å apart.", "This is the lowest state found from seven collinear starts. The list's distances and energies, per P, are from rougher runs with fewer k-points, on the structure relaxed from parallel spins. With the full k-points, and relaxed only where that promised a gain, this state lies 4.6 meV per P below parallel spins. Relaxing this order promised next to no gain, so its structure is the one to which the parallel start relaxed. The list leaves out further states, from +0.8 up. In the list, the state at 0 is a metal."]}}